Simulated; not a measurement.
{"formula": "Co22B6Sb", "space_group": "Fm-3m", "property": "plasma frequency and Fermi velocity", "method": {"name": "r²SCAN", "program": "The DFT code and BoltzTraP2 26.3.1", "known_error": "In our tests on 28 metals, its plasma frequencies missed the measured ones by 13% in the median and were mostly too high, most of all in the magnets Fe and FeSn, at 1.7 and 2.6 times the measured."}, "notes": ["BoltzTraP2 interpolated the bands from 195 irreducible k-points. The sums over the Fermi surface are at 300 K, without spin–orbit coupling. The plasma frequency is Drude's, unscreened. All electrons are taken to have one mean free path λ, which isn't calculated. Correlations that make electrons heavier are left out.", "These are the figures of the magnetic order that is given, and can change much with that order.", "The remaining notes are on the crystal's structure and ground state.", "r²SCAN puts the magnetic metals Cr, Fe and Co too low in energy beside many of their compounds, so one that has been made can seem unstable, most of all where that element is among its competing phases.", "r²SCAN can give a metal moments that are too large, or that the real one lacks, and can choose the wrong order."], "values": {"plasma_frequency_eV": 2.63, "rms_fermi_velocity_1e5_m_per_s": 2.22, "resistivity_times_mean_free_path_1e-16_ohm_m2": 21.8, "spin_polarisation_of_current_percent": 74}, "structure": {"cell": {"a": 10.471}, "sites": [["Co", "8c", 0.25, 0.25, 0.25], ["Co", "32f", 0.3801, 0.3801, 0.3801], ["Co", "48h", 0, 0.1736, 0.1736], ["B", "24e", 0.279, 0, 0], ["Sb", "4a", 0, 0, 0]], "relaxed_in": "r²SCAN", "starting_structure": "a calculated one from the Materials Project"}, "ground_state": {"method": "r²SCAN", "program": "dft", "energy_above_hull_meV_per_atom": 88, "magnetic_order": "ferromagnetic"}, "notes_on_the_results": {"notes": ["The mean plasma frequency is 2.46 eV for the majority spin and 0.95 eV for the minority spin, which add in squares. In these sums the two spins have 0.15 and 0.39 states per eV and atom, with root-mean-square velocities of 3.96 and 0.94 × 10⁵ m/s. With one relaxation time, the current's spin polarisation is 74%, in favour of the majority spin."]}, "run_times": {"this_property": ["r²SCAN single point with band energies, 11 runs (29 atoms, 7×7×7 k-mesh, spin-polarised): from 26 s (bands at 20 k-points) to 2.1 min (bands at 160 k-points) on 16 vCPUs (AMD EPYC), summing to 12 min.", "BoltzTraP2, band interpolation and Boltzmann transport, 4 runs (29 atoms): from 7 s (32 bands, 73 irreducible k-points) to 13 s (34 bands, 195 irreducible k-points) on 4 vCPUs, summing to 40 s.", "Together these used 3.2 vCPU-hours."]}}